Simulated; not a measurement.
{"formula": "CaRh6Ge4", "space_group": "P-6m2", "property": "orbital make-up of the electronic states", "method": {"name": "r²SCAN, with Löwdin's projections of the states", "program": "our DFT code", "known_error": "In our tests on 61 crystals, our DFT code and VASP agreed within 0.05 eV on a centre and 1 point on a share nine times in ten, but another choice of orbitals often changes a share by 10 to 60% of itself, and typically moves a centre by 0.1 eV, or by 0.3 for an early metal's d and 0.7 for a metal's p."}, "notes": ["Our DFT code projects the states on free atoms' orbitals, made orthogonal by Löwdin's method, and our own script averages over energy, so counts and shares are approximate.", "A shell's centre is the mean energy of the middle 80% of its filled states, over all its element's atoms, and its marks are the means around their 10% and 90% points. Its count includes its share of the bonds, so a formally empty shell has one too.", "Energies are from the Fermi level, and states are counted down to −12 eV, or −17 for Ge 4s and Ge 4p. A shell may have gaps between its marks, so its centre is a mean and needn't be a level. Weight in a distant band can pull a mark far out, and the centre too.", "Densities of states are of both spins, and are converged to about 5%, except beside narrow peaks and in dips. Those at the Fermi level are averaged over about 0.1 eV, so beside a steep edge they take in its tail.", "The rest of the states lies in shells that aren't named, such as most elements' outer s, or in no orbital, as between the atoms. Most metals' empty p shells aren't projected on, so their neighbours' counts and shares take in part of that weight.", "The empty d shell of Ca is projected on for the shares, and not for the counts.", "The d shell of Ca is wide enough to take in part of the neighbours' states, so its weight at the Fermi level can be too high."], "structure": {"cell": {"a": 7.165, "c": 3.814}, "sites": [["Ca", "1a", 0, 0, 0], ["Rh", "3j", 0.5337, 0.4663, 0], ["Rh", "3k", 0.2001, 0.7999, 0.5], ["Ge", "1c", "1/3", "2/3", 0], ["Ge", "3k", 0.803, 0.197, 0.5]], "relaxed_in": "r²SCAN", "starting_structure": "a calculated one from the Open Quantum Materials Database"}, "values": {"filled_shells": {"Rh 4d": {"electrons_per_atom": 8.4, "centre_eV": -2.53, "lower_mark_eV": -4.9, "upper_mark_eV": -0.8}, "Ge 4s": {"electrons_per_atom": 1.4, "centre_eV": -9.33, "lower_mark_eV": -10.9, "upper_mark_eV": -4.4}, "Ge 4p": {"electrons_per_atom": 2.7, "centre_eV": -3.94, "lower_mark_eV": -6.2, "upper_mark_eV": -1.2}}, "states_at_the_fermi_level_per_eV_per_atom": 0.39, "mean_states_per_eV_per_atom_in_ranges_from_the_fermi_level": {"−1.5 to 0 eV": 1.04, "−0.3 to 0 eV": 0.53, "0 to 0.3 eV": 0.33, "0 to 1.5 eV": 0.35}, "shares_at_the_fermi_level_percent": {"Rh 4d": 74, "Ge 4p": 13, "Ge 4s": 5, "Ca 3d": 4, "the rest": 5}, "states_at_the_fermi_level_per_eV_per_atom_of_its_element": {"Ca 3d": 0.15, "Rh 4d": 0.52, "Ge 4s": 0.052, "Ge 4p": 0.14}}, "ground_state": {"method": "r²SCAN", "program": "our DFT code", "energy_above_hull_meV_per_atom": 0, "magnetic_order": "none"}, "notes_on_the_results": {"notes": ["Within 1.5 eV of the Fermi level the density of states, per eV and atom and averaged over about 0.1 eV, is highest (1.86) at the lower end of that range. Within 1.5 eV of the Fermi level it is lowest (0.24) at +1.30 eV."]}, "run_times": {"this_property": ["Our DFT code, r²SCAN single point with density of states, 2 runs (11 atoms, 324 k-points, 2,057-point k-mesh for the density of states): 27 to 29 s each on 16 vCPUs (AMD EPYC).", "Of these, the runs added for the analysis of the shells (methods run: r²SCAN) used 7.7 vCPU-minutes.", "Of these, the runs added for the analysis of the Fermi level (methods run: r²SCAN) used 7.2 vCPU-minutes.", "A calculation may also rest on runs that weren't added for it."]}}